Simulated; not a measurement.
{"formula": "La3Ni7Ge4", "space_group": "C2/m", "property": "orbital make-up of the electronic states", "method": {"name": "r²SCAN, with Löwdin's projections of the states", "program": "our DFT code", "known_error": "In our tests on 61 crystals, our DFT code and VASP agreed within 0.05 eV on a centre and 1 point on a share nine times in ten, but another choice of orbitals often changes a share by 10 to 60% of itself, and typically moves a centre by 0.1 eV, or by 0.3 for an early metal's d and 0.7 for a metal's p."}, "notes": ["Our DFT code projects the states on free atoms' orbitals, made orthogonal by Löwdin's method, and our own script averages over energy, so counts and shares are approximate.", "A shell's centre is the mean energy of the middle 80% of its filled states, over all its element's atoms, and its marks are the means around their 10% and 90% points. Its count includes its share of the bonds, so a formally empty shell has one too.", "Energies are from the Fermi level, and states are counted down to −12 eV, or −17 for La 5d, Ge 4s and Ge 4p. A shell may have gaps between its marks, so its centre is a mean and needn't be a level. Weight in a distant band can pull a mark far out, and the centre too.", "Densities of states are of both spins, and are converged to about 5%, except beside narrow peaks and in dips. Those at the Fermi level are averaged over about 0.1 eV, so beside a steep edge they take in its tail.", "The rest of the states lies in shells that aren't named, such as most elements' outer s, or in no orbital, as between the atoms. Most metals' empty p shells aren't projected on, so their neighbours' counts and shares take in part of that weight.", "The d shell of La is wide enough to take in part of the neighbours' states, so its weight in the filled states and at the Fermi level can be too high.", "The f shell of La is empty in the free atom, so its count is mixed in from other states, and its weight in the filled states and at the Fermi level depends much on the projection."], "caution": "The crystal's structure or ground state is in some doubt; see the notes after the results.", "structure": {"cell": {"a": 14.661, "b": 4.026, "c": 9.322, "beta": 121.35}, "sites": [["La", "2a", 0, 0, 0], ["La", "4i", 0.3084, 0, 0.3359], ["Ni", "2c", 0, 0, 0.5], ["Ni", "4i", 0.1224, 0, 0.8358], ["Ni", "4i", 0.3577, 0, 0.7595], ["Ni", "4i", 0.5101, 0, 0.7149], ["Ge", "4i", 0.0985, 0, 0.3698], ["Ge", "4i", 0.3223, 0, 0.9915]], "relaxed_in": "r²SCAN", "starting_structure": "a calculated one from the Alexandria database"}, "values": {"filled_shells": {"La 5d": {"electrons_per_atom": 2.4, "centre_eV": -2.86, "lower_mark_eV": -7.5, "upper_mark_eV": -0.6}, "La 4f": {"electrons_per_atom": 0.2, "centre_eV": -1.76, "lower_mark_eV": -4.2, "upper_mark_eV": -0.4}, "Ni 3d": {"electrons_per_atom": 8.9, "centre_eV": -1.87, "lower_mark_eV": -3.2, "upper_mark_eV": -0.8}, "Ge 4s": {"electrons_per_atom": 1.4, "centre_eV": -9.02, "lower_mark_eV": -10.4, "upper_mark_eV": -5.0}, "Ge 4p": {"electrons_per_atom": 3.0, "centre_eV": -3.32, "lower_mark_eV": -6.3, "upper_mark_eV": -0.7}}, "states_at_the_fermi_level_per_eV_per_atom": 0.57, "mean_states_per_eV_per_atom_in_ranges_from_the_fermi_level": {"−1.5 to 0 eV": 1.27, "−0.3 to 0 eV": 0.59, "0 to 0.3 eV": 0.54, "0 to 1.5 eV": 0.53}, "shares_at_the_fermi_level_percent": {"Ni 3d": 49, "Ge 4p": 21, "La 5d": 17, "La 4f": 3, "Ge 4s": 1, "the rest": 10}, "states_at_the_fermi_level_per_eV_per_atom_of_its_element": {"La 5d": 0.45, "La 4f": 0.068, "Ni 3d": 0.56, "Ge 4s": 0.024, "Ge 4p": 0.42}}, "ground_state": {"method": "r²SCAN", "program": "our DFT code", "energy_above_hull_meV_per_atom": 88, "magnetic_order": "none"}, "notes_on_the_results": {"notes": ["Within 1.5 eV of the Fermi level the density of states, per eV and atom and averaged over about 0.1 eV, is highest (2.53) at the lower end of that range. Within 1.5 eV of the Fermi level it is lowest (0.46) at +0.65 eV.", "The remaining notes are on the crystal's structure and ground state.", "The crystal's relaxation moved far from the starting structure."]}, "run_times": {"this_property": ["Our DFT code, r²SCAN single point with density of states (14 atoms, 10×10×10 k-mesh, 18×18×18 k-mesh for the density of states): 2.9 min on 16 vCPUs (AMD EPYC)."]}}